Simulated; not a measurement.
{"material": "monolayer MoSe₂ on W(110)", "family": "contacts to monolayer semiconductors", "design": {"channel": "MoSe2", "contact": "W", "face": null}, "system": "monolayer MoSe₂ on W(110)", "channel": "MoSe₂", "contact": "W", "contact_structure": "bcc", "contact_face": "(110)", "method": "One unstrained sheet on a slab of the contact, relaxed in r²SCAN+rVV10 by our DFT code, with 0.1 eV of Gaussian smearing, from a structure that the learned potential PET-MAD had chosen and relaxed. The free sheet's HSE06 band edges, with spin–orbit shifts from r²SCAN in VASP, are placed by the electrostatic potential at the sheet's innermost atoms. The values are the cells' weighted mean.", "check_against_measurements": {"summary": "Against published spectra of 18 monolayers on clean conductors (such as those of Bruix et al.), hole barriers were 0.20 eV off (root mean square, and 0.64 at worst), and the change from one channel to another 0.13 eV off, while three monolayer transistors' electron barriers (Xing et al. and Liu et al.) were 0.16 to 0.63 eV under the calculated ones. The change from one contact to another is much less sure: in those spectra it was 0.23 eV off, no better than predicting no change (0.20), and in devices, mostly of thicker flakes that were calculated as one sheet, it was 0.34 eV off against 0.42, a gain that rests on one laboratory's series, with only 5 of 14 large calculated changes measured at half their size or more. One more measured contact gave no result, as its relaxation didn't settle. A later comparison, with one spectrum each of MoSSe, WSSe, PtTe₂, phosphorene, arsenene and PbI₂ (such as that of Sakano et al.), was worse: their hole barriers were 0.38 eV off (0.73 for phosphorene), and a change of channel 0.41 eV, against 0.73 for predicting none. Beyond those, only the dichalcogenides of Mo and W, PtSe₂, InSe and GaSe were compared. The other properties, the metallic compounds and most of the other contacts weren't.", "properties": {"electron barrier": {"bar": "missed, with an error of 0.23 eV in a change of contact in spectra, against 0.20 for predicting no change, though it met the bar in devices and, over all the spectra, for a change of channel", "least_change_taken_as_resolved": "0.45 eV"}, "hole barrier": {"bar": "missed, with an error of 0.23 eV in a change of contact in spectra, against 0.20 for predicting no change, though it met the bar in devices and, over all the spectra, for a change of channel", "least_change_taken_as_resolved": "0.45 eV"}}, "failed": {"a barrier's change between two contacts, against spectra": "an error in a change of 0.23 eV, against a bar of 0.40 and 0.20 for predicting no change, though it beat that against devices"}}, "limits": "This is an ideal, clean and static contact to an undoped sheet, unlike a metal that is evaporated straight onto one. The free sheet's edges are moved rigidly, which leaves out the contact's screening of the gap and the mixing of their states. Barriers read from transistors can be far lower. Only pure Fe, Co and Ni have spin, and no charge density wave is looked for. The sheet can shift one thin slab's work function by up to about 0.3 eV.", "caution": "Some of these results are doubtful; see the notes after them.", "definitions": "The electron barrier is the sheet's conduction edge less the Fermi level, and the hole barrier the Fermi level less its valence edge. The spacing is between the two facing planes of atoms. The work of separation parts the two without letting either relax.", "free_sheet": {"structure": "2H", "lattice_A": [3.304, 3.304], "ionisation_energy_eV": 5.622, "electron_affinity_eV": 3.817}, "values": {"electron_barrier_eV": 0.802, "hole_barrier_eV": 1.003, "work_function_of_slab_underside_eV": 5.099, "vacuum_level_change_on_adding_sheet_eV": -0.565, "rigid_work_of_separation_J_per_m2": 1.446, "spacing_between_outer_planes_A": 2.484}, "cells": [{"contact_thickness": "4 planes", "contact_strains": [0.0185, -0.0449], "area_A2": 75.62, "weight": 0.5, "values": {"electron_barrier_eV": 0.804, "hole_barrier_eV": 1.001, "work_function_of_slab_underside_eV": 5.121, "vacuum_level_change_on_adding_sheet_eV": -0.586, "rigid_work_of_separation_J_per_m2": 1.443, "spacing_between_outer_planes_A": 2.484}, "largest_force_eV_per_A": 0.027, "structure_from_learned_potential": {"cell_A": [[6.607, 0.0, 0.0], [0.0, 11.444, 0.0], [0.0, 0.0, 26.546]], "symbols": ["Mo", "Se", "Se", "Mo", "Se", "Se", "Mo", "Se", "Se", "Mo", "Se", "Se", "Mo", "Se", "Se", "Mo", "Se", "Se", "Mo", "Se", "Se", "Mo", "Se", "Se", "W", "W", "W", "W", "W", "W", "W", "W", "W", "W", "W", "W", "W", "W", "W", "W", "W", "W", "W", "W", "W", "W", "W", "W", "W", "W", "W", "W", "W", "W", "W", "W", "W", "W", "W", "W", "W", "W", "W", "W", "W", "W", "W", "W"], "positions_A": [[4.248, 8.491, 17.885], [4.256, 10.403, 19.53], [4.232, 10.374, 16.224], [7.611, 8.49, 17.85], [7.534, 10.355, 19.546], [7.602, 10.357, 16.079], [5.923, 11.313, 17.844], [5.876, 13.246, 19.462], [5.826, 13.217, 16.094], [4.226, 14.214, 17.807], [4.241, 16.095, 19.477], [4.185, 16.066, 16.05], [9.153, 11.283, 17.87], [9.139, 13.27, 19.443], [9.155, 13.169, 16.187], [7.472, 14.205, 17.777], [7.514, 16.104, 19.406], [7.522, 16.163, 15.921], [5.848, 17.039, 17.781], [5.931, 18.928, 19.465], [5.919, 19.046, 16.197], [9.227, 17.038, 17.812], [9.222, 18.919, 19.51], [9.287, 18.954, 16.154], [0.025, -0.014, 13.657], [2.428, 1.12, 13.676], [0.623, 3.153, 13.651], [4.849, 2.052, 13.645], [3.016, 4.184, 13.645], [1.177, 6.222, 13.632], [5.393, 5.172, 13.656], [3.547, 7.301, 13.671], [1.779, 9.405, 13.668], [5.978, 8.247, 13.686], [4.208, 10.396, 13.697], [6.307, 9.884, 11.444], [2.102, 10.924, 11.444], [0.3, 1.561, 11.444], [4.505, 0.52, 11.444], [2.703, 2.601, 11.444], [0.901, 4.682, 11.444], [5.106, 3.641, 11.444], [3.304, 5.722, 11.444], [1.502, 7.803, 11.444], [5.706, 6.762, 11.444], [3.904, 8.843, 11.444], [6.007, 8.323, 9.181], [1.802, 9.364, 9.181], [6.607, 0.0, 9.181], [4.205, 10.404, 9.181], [2.403, 1.04, 9.181], [0.601, 3.121, 9.181], [4.805, 2.081, 9.181], [3.003, 4.162, 9.181], [1.201, 6.242, 9.181], [5.406, 5.202, 9.181], [3.604, 7.283, 9.181], [5.706, 6.762, 7.0], [1.502, 7.803, 7.0], [6.307, 9.884, 7.0], [3.904, 8.843, 7.0], [2.102, 10.924, 7.0], [0.3, 1.561, 7.0], [4.505, 0.52, 7.0], [2.703, 2.601, 7.0], [0.901, 4.682, 7.0], [5.106, 3.641, 7.0], [3.304, 5.722, 7.0]]}, "structure_after_dft": {"cell_A": [[6.607, 0.0, 0.0], [0.0, 11.444, 0.0], [0.0, 0.0, 26.546]], "symbols": ["Mo", "Se", "Se", "Mo", "Se", "Se", "Mo", "Se", "Se", "Mo", "Se", "Se", "Mo", "Se", "Se", "Mo", "Se", "Se", "Mo", "Se", "Se", "Mo", "Se", "Se", "W", "W", "W", "W", "W", "W", "W", "W", "W", "W", "W", "W", "W", "W", "W", "W", "W", "W", "W", "W", "W", "W", "W", "W", "W", "W", "W", "W", "W", "W", "W", "W", "W", "W", "W", "W", "W", "W", "W", "W", "W", "W", "W", "W"], "positions_A": [[4.261, 8.497, 17.928], [4.258, 10.419, 19.552], [4.225, 10.363, 16.241], [7.584, 8.462, 17.889], [7.521, 10.368, 19.539], [7.604, 10.334, 16.146], [5.894, 11.32, 17.844], [5.857, 13.27, 19.443], [5.787, 13.233, 16.124], [4.161, 14.193, 17.822], [4.229, 16.105, 19.462], [4.153, 16.087, 16.098], [9.168, 11.306, 17.899], [9.113, 13.275, 19.48], [9.134, 13.145, 16.176], [7.49, 14.221, 17.764], [7.504, 16.1, 19.434], [7.524, 16.198, 15.945], [5.87, 17.081, 17.798], [5.924, 18.93, 19.522], [5.913, 19.06, 16.202], [9.184, 17.054, 17.841], [9.216, 18.926, 19.543], [9.287, 18.966, 16.186], [0.025, -0.014, 13.633], [2.423, 1.116, 13.67], [0.62, 3.16, 13.629], [4.858, 2.054, 13.661], [3.016, 4.184, 13.648], [1.171, 6.204, 13.629], [5.391, 5.174, 13.664], [3.55, 7.299, 13.674], [1.778, 9.406, 13.666], [5.993, 8.248, 13.678], [4.214, 10.394, 13.666], [6.307, 9.884, 11.438], [2.102, 10.924, 11.438], [0.3, 1.561, 11.438], [4.505, 0.52, 11.438], [2.703, 2.601, 11.438], [0.901, 4.682, 11.438], [5.106, 3.641, 11.438], [3.304, 5.722, 11.438], [1.502, 7.803, 11.438], [5.706, 6.762, 11.438], [3.904, 8.843, 11.438], [6.007, 8.323, 9.174], [1.802, 9.364, 9.174], [6.607, 0.0, 9.174], [4.205, 10.404, 9.174], [2.403, 1.04, 9.174], [0.601, 3.121, 9.174], [4.805, 2.081, 9.174], [3.003, 4.162, 9.174], [1.201, 6.242, 9.174], [5.406, 5.202, 9.174], [3.604, 7.283, 9.174], [5.706, 6.762, 6.976], [1.502, 7.803, 6.976], [6.307, 9.884, 6.976], [3.904, 8.843, 6.976], [2.102, 10.924, 6.976], [0.3, 1.561, 6.976], [4.505, 0.52, 6.976], [2.703, 2.601, 6.976], [0.901, 4.682, 6.976], [5.106, 3.641, 6.976], [3.304, 5.722, 6.976]]}}, {"contact_thickness": "5 planes", "contact_strains": [0.0185, -0.0449], "area_A2": 75.62, "weight": 0.5, "values": {"electron_barrier_eV": 0.801, "hole_barrier_eV": 1.004, "work_function_of_slab_underside_eV": 5.077, "vacuum_level_change_on_adding_sheet_eV": -0.545, "rigid_work_of_separation_J_per_m2": 1.449, "spacing_between_outer_planes_A": 2.483}, "largest_force_eV_per_A": 0.029, "structure_from_learned_potential": {"cell_A": [[6.607, 0.0, 0.0], [0.0, 11.444, 0.0], [0.0, 0.0, 28.816]], "symbols": ["Mo", "Se", "Se", "Mo", "Se", "Se", "Mo", "Se", "Se", "Mo", "Se", "Se", "Mo", "Se", "Se", "Mo", "Se", "Se", "Mo", "Se", "Se", "Mo", "Se", "Se", "W", "W", "W", "W", "W", "W", "W", "W", "W", "W", "W", "W", "W", "W", "W", "W", "W", "W", "W", "W", "W", "W", "W", "W", "W", "W", "W", "W", "W", "W", "W", "W", "W", "W", "W", "W", "W", "W", "W", "W", "W", "W", "W", "W", "W", "W", "W", "W", "W", "W", "W", "W", "W", "W", "W"], "positions_A": [[4.242, 8.494, 20.154], [4.25, 10.406, 21.8], [4.227, 10.378, 18.494], [7.605, 8.493, 20.12], [7.529, 10.358, 21.816], [7.595, 10.361, 18.35], [5.916, 11.317, 20.114], [5.869, 13.249, 21.732], [5.818, 13.22, 18.367], [4.218, 14.217, 20.078], [4.235, 16.098, 21.747], [4.178, 16.069, 18.321], [9.147, 11.287, 20.14], [9.132, 13.272, 21.714], [9.148, 13.173, 18.456], [7.466, 14.208, 20.048], [7.508, 16.108, 21.676], [7.516, 16.166, 18.192], [5.842, 17.043, 20.051], [5.925, 18.932, 21.735], [5.913, 19.048, 18.466], [9.221, 17.042, 20.082], [9.216, 18.923, 21.78], [9.28, 18.957, 18.422], [0.026, -0.014, 15.924], [2.428, 1.121, 15.945], [0.624, 3.154, 15.92], [4.851, 2.052, 15.914], [3.017, 4.184, 15.913], [1.177, 6.223, 15.9], [5.394, 5.173, 15.925], [3.548, 7.302, 15.939], [1.779, 9.405, 15.937], [5.978, 8.248, 15.954], [4.208, 10.398, 15.965], [6.307, 9.884, 13.714], [2.102, 10.924, 13.714], [0.3, 1.561, 13.714], [4.505, 0.52, 13.714], [2.703, 2.601, 13.714], [0.901, 4.682, 13.714], [5.106, 3.641, 13.714], [3.304, 5.722, 13.714], [1.502, 7.803, 13.714], [5.706, 6.762, 13.714], [3.904, 8.843, 13.714], [6.007, 8.323, 11.442], [1.802, 9.364, 11.442], [6.607, 0.0, 11.442], [4.205, 10.404, 11.442], [2.403, 1.04, 11.442], [0.601, 3.121, 11.442], [4.805, 2.081, 11.442], [3.003, 4.162, 11.442], [1.201, 6.242, 11.442], [5.406, 5.202, 11.442], [3.604, 7.283, 11.442], [5.706, 6.762, 9.181], [1.502, 7.803, 9.181], [6.307, 9.884, 9.181], [3.904, 8.843, 9.181], [2.102, 10.924, 9.181], [0.3, 1.561, 9.181], [4.505, 0.52, 9.181], [2.703, 2.601, 9.181], [0.901, 4.682, 9.181], [5.106, 3.641, 9.181], [3.304, 5.722, 9.181], [5.406, 5.202, 7.0], [1.201, 6.242, 7.0], [6.007, 8.323, 7.0], [3.604, 7.283, 7.0], [1.802, 9.364, 7.0], [0.0, 0.0, 7.0], [4.205, 10.404, 7.0], [2.403, 1.04, 7.0], [0.601, 3.121, 7.0], [4.805, 2.081, 7.0], [3.003, 4.162, 7.0]]}, "structure_after_dft": {"cell_A": [[6.607, 0.0, 0.0], [0.0, 11.444, 0.0], [0.0, 0.0, 28.816]], "symbols": ["Mo", "Se", "Se", "Mo", "Se", "Se", "Mo", "Se", "Se", "Mo", "Se", "Se", "Mo", "Se", "Se", "Mo", "Se", "Se", "Mo", "Se", "Se", "Mo", "Se", "Se", "W", "W", "W", "W", "W", "W", "W", "W", "W", "W", "W", "W", "W", "W", "W", "W", "W", "W", "W", "W", "W", "W", "W", "W", "W", "W", "W", "W", "W", "W", "W", "W", "W", "W", "W", "W", "W", "W", "W", "W", "W", "W", "W", "W", "W", "W", "W", "W", "W", "W", "W", "W", "W", "W", "W"], "positions_A": [[4.259, 8.49, 20.192], [4.257, 10.411, 21.817], [4.226, 10.358, 18.505], [7.583, 8.455, 20.152], [7.522, 10.359, 21.804], [7.603, 10.329, 18.414], [5.894, 11.312, 20.11], [5.855, 13.262, 21.71], [5.787, 13.229, 18.391], [4.161, 14.189, 20.089], [4.229, 16.098, 21.728], [4.154, 16.079, 18.363], [9.168, 11.3, 20.165], [9.113, 13.268, 21.747], [9.133, 13.139, 18.443], [7.489, 14.213, 20.034], [7.502, 16.094, 21.701], [7.524, 16.183, 18.214], [5.869, 17.07, 20.061], [5.923, 18.922, 21.784], [5.911, 19.054, 18.464], [9.185, 17.043, 20.104], [9.214, 18.918, 21.805], [9.286, 18.958, 18.451], [0.022, -0.016, 15.896], [2.423, 1.113, 15.936], [0.62, 3.163, 15.898], [4.862, 2.052, 15.933], [3.018, 4.188, 15.91], [1.168, 6.206, 15.893], [5.389, 5.175, 15.926], [3.546, 7.302, 15.944], [1.778, 9.405, 15.928], [5.992, 8.25, 15.946], [4.212, 10.394, 15.935], [6.307, 9.884, 13.702], [2.102, 10.924, 13.702], [0.3, 1.561, 13.702], [4.505, 0.52, 13.702], [2.703, 2.601, 13.702], [0.901, 4.682, 13.702], [5.106, 3.641, 13.702], [3.304, 5.722, 13.702], [1.502, 7.803, 13.702], [5.706, 6.762, 13.702], [3.904, 8.843, 13.702], [6.007, 8.323, 11.447], [1.802, 9.364, 11.447], [6.607, 0.0, 11.447], [4.205, 10.404, 11.447], [2.403, 1.04, 11.447], [0.601, 3.121, 11.447], [4.805, 2.081, 11.447], [3.003, 4.162, 11.447], [1.201, 6.242, 11.447], [5.406, 5.202, 11.447], [3.604, 7.283, 11.447], [5.706, 6.762, 9.181], [1.502, 7.803, 9.181], [6.307, 9.884, 9.181], [3.904, 8.843, 9.181], [2.102, 10.924, 9.181], [0.3, 1.561, 9.181], [4.505, 0.52, 9.181], [2.703, 2.601, 9.181], [0.901, 4.682, 9.181], [5.106, 3.641, 9.181], [3.304, 5.722, 9.181], [5.406, 5.202, 6.982], [1.201, 6.242, 6.982], [6.007, 8.323, 6.982], [3.604, 7.283, 6.982], [1.802, 9.364, 6.982], [0.0, 0.0, 6.982], [4.205, 10.404, 6.982], [2.403, 1.04, 6.982], [0.601, 3.121, 6.982], [4.805, 2.081, 6.982], [3.003, 4.162, 6.982]]}}], "notes_on_the_results": {"notes": ["the sheet is chemically bound, by over 1 J/m², so mixed states may lie in its gap, and the barriers only say where the free sheet's edges would lie"]}, "run_times": ["starting structure from the learned potential PET-MAD, 2 runs (68 to 79 atoms): 50 s each on 16 vCPUs (AMD EPYC).", "r²SCAN+rVV10 relaxation in our DFT code, 2 runs (68 to 79 atoms): 471 to 1,028 s each on 16 vCPUs (AMD EPYC).", "r²SCAN+rVV10 single point in our DFT code, 2 runs (68 to 79 atoms): 107 to 129 s each on 60 vCPUs (AMD EPYC).", "r²SCAN+rVV10 single points on the whole and its two parts in our DFT code, 2 runs (68 to 79 atoms): 262 to 287 s each on 16 vCPUs (AMD EPYC)."]}